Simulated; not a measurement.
{"guest": "S", "face": "θ-CuAl₂(001)", "about": "S in place of Cu, from the face inwards. That bears on whether it gathers at the face of a growing film of CuAl2, or is buried in it. The face was cut from the crystal with a = 6.04, c = 4.87 Å, with Al outermost.", "method": "Plane-wave PAW DFT in VASP 6.6.1, with its usual datasets at 450 eV. rev-vdW-DF2 made the structures, from the proposals of the learned potential PET-MAD. RPBE, BEEF-vdW and r²SCAN+rVV10 are single points on those, with all lengths scaled to each one's own lattice. The face is an ideal one, in a small cell with no other defect, and energies are electronic unless they say otherwise. The slab is Al48Cu20, 11.9 Å thick with its lowest 24 atoms held, in a cell of 0.73 nm² by 25.7 Å. Its k-mesh is 3×3 for structures and 4×4 shifted for energies, which are extrapolated from a Gaussian smearing of 0.2 eV, and have a dipole correction. The slab's runs have no spin, and each state was tested for a magnet from one start in rev-vdW-DF2. Against rev-vdW-DF2's, lengths are +1.1% in RPBE, +0.4% in BEEF-vdW, -1.1% in r²SCAN+rVV10. The guest is counted from H2S less H2, in the gas, and the atom that it replaces from solid Cu, which needn't be in equilibrium with this compound.", "search": "One Cu atom was replaced in each of 2 of its planes. At each site, PET-MAD relaxed 32 starts up to 1.5 Å off the site, and DFT the lowest one or two that stayed within 2.4 Å of it and left the other atoms on theirs. Any structure in which whole planes of the film had slid was set aside, even if lower, since these values are for the unfaulted film. The guest may be lower between the atoms, on top of the face, or where a neighbour has filled the site, none of which is sought here, and nor is any barrier.", "known_errors": ["Our check against measurements, mostly quoted ones, had only lone atoms in pure metals, with no halogen and only two on a lattice site. It added the interstitials' zero-point energies. For the deepest H's energy against the enthalpy of solution in the bulk, in 14 cases (H), rev-vdW-DF2 was off by a mean 0.11 eV (24% of their mean size), and by 21% in the changes between them, which met our mark. The first figure is 42% in RPBE, 52% in BEEF-vdW and 23% in r²SCAN+rVV10. For the face's state against the deepest, beside the enthalpy of segregation, in 15 cases (C, S, Si and H), rev-vdW-DF2 was off by a mean 0.29 eV (23% of their mean size), and by 56% in the changes between them, which missed our mark. The first figure is 25% in RPBE, 25% in BEEF-vdW and 30% in r²SCAN+rVV10. Those on a lattice site were off by 0.70 eV (50%) and 0.75 eV (79%), against measurements that we had marked beforehand as weak.", "In random samples, the differences between a case's states and tops moved by a mean 0.01 eV (1% of their mean size) and at most 0.10 eV, in 174 cases, with two more k-points each way in rev-vdW-DF2. Lone atoms' formation energies then moved by a mean 0.01 eV (1% of their mean size) and at most 0.14 eV, in 171 cases. The Bader charges' grid wasn't tested.", "Our DFT code, a second code with its own datasets, differed on the energies between states and tops by a mean 0.02 eV (1% of their mean size) and at most 0.14 eV, in 122 cases, and in r²SCAN+rVV10 by a mean 0.02 eV (1% of their mean size) and at most 0.15 eV, in 122 cases. It didn't repeat the formation energies.", "On lattice sites, a larger slab moved those differences in rev-vdW-DF2 by a mean 0.11 eV (13% of their mean size) and at most 0.53 eV, in 18 cases, and the formation energies by a mean 0.09 eV (5% of their mean size) and at most 0.59 eV, in 20 cases.", "Between the atoms, a larger slab moved those differences in rev-vdW-DF2 by a mean 0.08 eV (4% of their mean size) and at most 0.37 eV, in 9 cases, and the formation energies by a mean 0.05 eV (4% of their mean size) and at most 0.20 eV, in 9 cases.", "With three times the starts, on the same potential, 1 of 119 states and 1 of 15 tops were new or over 0.05 eV lower."], "sites": [{"site_under_the_outermost_atoms_Å": 1.0, "the_guest_lies": "beside or over the vacancy, rather than in it", "formation_energy_eV": {"rev-vdW-DF2": -1.11, "RPBE": -0.63, "BEEF-vdW": -0.99, "r²SCAN+rVV10": -1.01, "range": "0.48 eV, 51% of their mean size", "signs": "agree"}, "energy_over_that_at_3.5_Å_eV": {"rev-vdW-DF2": -2.22, "RPBE": -2.39, "BEEF-vdW": -2.43, "r²SCAN+rVV10": -2.73, "range": "0.51 eV, 21% of their mean size", "signs": "agree"}, "in_rev-vdW-DF2": {"move_off_the_site_Å": 2.01, "height_over_the_clean_face's_outermost_atoms_Å": 1.04, "nearest_neighbours_Å": {"Al": [2.5, 2.5, 2.5, 2.5]}, "bader_charge_e": -1.58, "largest_move_of_a_film_atom_Å": 0.09, "it_and_its_neighbours_Å": "S 0.00 0.00 1.04; Al 2.11 0.84 -0.02; Al 0.84 -2.11 -0.02; Al -0.84 2.11 -0.02; Al -2.11 -0.83 -0.02"}}, {"site_under_the_outermost_atoms_Å": 3.5, "the_guest_lies": "beside or over the vacancy, rather than in it", "formation_energy_eV": {"rev-vdW-DF2": 1.12, "RPBE": 1.75, "BEEF-vdW": 1.44, "r²SCAN+rVV10": 1.72, "range": "0.63 eV, 42% of their mean size", "signs": "agree"}, "in_rev-vdW-DF2": {"move_off_the_site_Å": 1.47, "height_over_the_clean_face's_outermost_atoms_Å": -2.0, "nearest_neighbours_Å": {"Cu": [2.46], "Al": [2.47, 2.47, 2.48, 2.48]}, "bader_charge_e": -1.59, "largest_move_of_a_film_atom_Å": 1.44, "it_and_its_neighbours_Å": "S 0.00 0.00 -2.00; Cu -0.01 0.01 0.46; Al -0.84 2.32 -2.15; Al 2.32 0.84 -2.17; Al 0.84 -2.33 -2.17; Al -2.32 -0.84 -2.16"}}], "doubts": ["Some of these results are doubtful; see the notes after them."], "notes_on_the_results": {"doubts": ["The state at 3.5 Å has one of the film's atoms 1.4 Å off its site, so its energy includes that rearrangement."]}, "run_times": ["rev-vdW-DF2 single points on a crystal at several volumes in VASP, 2 runs (1 to 6 atoms): 406 to 532 s each on 16 vCPUs (AMD EPYC).", "RPBE single points on a crystal at several volumes in VASP, 2 runs (1 to 6 atoms): 24 to 125 s each on 16 vCPUs (AMD EPYC).", "BEEF-vdW single points on a crystal at several volumes in VASP, 2 runs (1 to 6 atoms): 333 to 625 s each on 16 vCPUs (AMD EPYC).", "r²SCAN+rVV10 single points on a crystal at several volumes in VASP, 2 runs (1 to 6 atoms): 81 to 693 s each on 16 vCPUs (AMD EPYC).", "a search with the learned potential PET-MAD, 3 runs (68 atoms): 65 to 90 s each on 16 vCPUs (AMD EPYC).", "rev-vdW-DF2 relaxation of a slab in VASP, with the learned potential PET-MAD choosing the steps, 4 runs (68 atoms): 645 to 1,525 s each on 16 vCPUs (AMD EPYC, Intel Xeon).", "rev-vdW-DF2 single point on a slab in VASP, with Bader's charges by critic2, 3 runs (68 atoms): 384 to 438 s each on 16 vCPUs (AMD EPYC, Intel Xeon).", "RPBE, BEEF-vdW and r²SCAN+rVV10 single points on a slab in VASP, 3 runs (68 atoms): 2,288 to 2,745 s each on 16 vCPUs (AMD EPYC, Intel Xeon).", "rev-vdW-DF2 test for spin in VASP, 3 runs (68 atoms): 1,355 to 2,000 s each on 16 vCPUs (AMD EPYC, Intel Xeon).", "rev-vdW-DF2 relaxation of a molecule, and its single points in four functionals, in VASP, 2 runs (2 to 3 atoms): 132 to 206 s each on 16 vCPUs (AMD EPYC)."]}